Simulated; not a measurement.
{"formula": "W2O3(PO4)2", "space_group": "Pnma", "property": "band gap under pressure", "method": {"name": "r²SCAN, from cells of slightly less and more volume with the shape and atoms relaxed, at 0 K", "program": "dft", "known_error": "In our tests of r²SCAN on nine mostly stiff crystals without moments, the gap's dE/d ln V was on average 1.0 eV from the measured one and its dE/dP 7 meV per GPa, though a soft crystal's error per GPa can be many times that."}, "notes": ["The slopes leave out spin–orbit coupling, which can change them.", "The remaining notes are on the crystal's structure and ground state.", "The gap in r²SCAN is typically 20 to 30% too narrow, by our tests."], "caution": "Some of these results are doubtful; see the notes after them.", "structure": {"cell": {"a": 15.841, "b": 6.256, "c": 8.019}, "sites": [["W", "4c", 0.0606, 0.25, 0.2356], ["W", "4c", 0.1975, 0.25, 0.597], ["P", "4c", 0.2449, 0.25, 0.003], ["P", "4c", 0.4153, 0.25, 0.5915], ["O", "4c", 0.1043, 0.25, 0.6985], ["O", "4c", 0.1525, 0.25, 0.0399], ["O", "4c", 0.157, 0.25, 0.376], ["O", "4c", 0.2617, 0.25, 0.8148], ["O", "4c", 0.3278, 0.25, 0.5176], ["O", "4c", 0.4813, 0.25, 0.453], ["O", "4c", 0.4881, 0.25, 0.1097], ["O", "8d", 0.0683, 0.5556, 0.206], ["O", "8d", 0.2095, 0.556, 0.5818]], "relaxed_in": "r²SCAN", "starting_structure": "a calculated one from the Materials Project"}, "values": {"gap_slope_with_pressure_meV_per_GPa": -1.9, "gap_slope_with_log_volume_eV": 0.07, "least_direct_gap_slope_with_log_volume_eV": -0.38, "hydrostatic_bulk_modulus_GPa": 38.4}, "ground_state": {"method": "r²SCAN", "program": "dft", "energy_above_hull_meV_per_atom": 0, "band_gap_eV": 2.9, "band_gap_with_spin_orbit_eV": 2.89, "magnetic_order": "none"}, "notes_on_the_results": {"notes": ["With 2% less and more volume (steps of 0.02 in ln V), and the shape and atoms relaxed, the pressure changes by +0.84 and −0.70 GPa, which is a bulk modulus of 38.4 GPa. Each 1% of volume changes a by 0.50%, b by 0.08% and c by 0.42%.", "The r²SCAN gap changes by −2 meV when squeezed and by +1 meV when stretched, so dE/d ln V is 0.07 eV and dE/dP is −1.9 meV per GPa.", "The least direct gap changes by +7 meV when squeezed and by −8 meV when stretched, so its dE/d ln V is −0.38 eV and its dE/dP is 9.9 meV per GPa.", "A slope of under 1 eV in the volume is within the method's error, so even its sign is unsure."]}, "run_times": {"this_property": ["r²SCAN relaxation in a fixed cell, 8 runs (60 atoms, 48 k-points): from 28 s (4 steps) to 1.9 min (8 steps) on 16 vCPUs, summing to 9.5 min.", "r²SCAN single point with band energies, 3 runs (60 atoms, 12 k-points, bands at 35 k-points): 14 to 18 s each on 16 vCPUs (AMD EPYC), summing to 49 s.", "Together these used 2.7 vCPU-hours."]}}